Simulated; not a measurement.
{"formula": "CaMg3In9", "space_group": "C2/m", "property": "Bader charges", "method": {"name": "r²SCAN, with Bader's analysis of the density", "program": "our DFT code", "known_error": "In our tests on over 100 crystals, our DFT code's and VASP's mean charges of an element differed by 0.01 e in the median, and by about 0.3 e at most, in perchlorates, where our DFT code's match a calculation with all the electrons."}, "notes": ["Sites are numbered by element in the order of the structure's list, and are given only where an element's atoms differ by 0.05 e or more.", "A Bader charge is not an oxidation state: in a salt it's usually smaller, and in an alloy it also counts how the atoms share the space.", "Our own script averages the atoms' charges, and gives any maximum of the density on a bond between two like atoms of a non-metal or metalloid to those atoms.", "Electrons between the atoms, as in an electride, count as an atom's unless the density has a maximum there."], "values": {"mean_charges_e": {"Ca": 1.4, "Mg": 1.45, "In": -0.64}, "charges_of_unlike_sites_e": {"In1": -0.45, "In2": -0.75, "In3": -0.58}, "mean_basin_volumes_Å3": {"Ca": 17.9, "Mg": 7.8, "In": 32.1}}, "structure": {"cell": {"a": 6.186, "b": 14.92, "c": 7.747, "beta": 112.42}, "sites": [["Ca", "2a", 0, 0, 0], ["Mg", "2d", 0, 0.5, 0.5], ["Mg", "4e", 0.25, 0.25, 0], ["In", "2c", 0, 0, 0.5], ["In", "8j", 0.0971, 0.3916, 0.2141], ["In", "8j", 0.174, 0.1749, 0.3451]], "relaxed_in": "r²SCAN", "starting_structure": "a calculated one from the Alexandria database"}, "ground_state": {"method": "r²SCAN", "program": "our DFT code", "energy_above_hull_meV_per_atom": 72, "magnetic_order": "none"}, "run_times": {"this_property": ["Our DFT code, r²SCAN single point with Bader charges (13 atoms, 324 k-points): 42 s on 16 vCPUs (Intel Xeon)."]}}